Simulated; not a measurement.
{"formula": "Sr2AuAs", "space_group": "Fm-3m", "property": "effective masses", "method": {"name": "r²SCAN+rVV10 without spin–orbit coupling or phonons, as the bare bands' conductivity masses, averaged over each edge's carriers at 300 K", "program": "The DFT code and BoltzTraP2 26.3.1", "known_error": "In our tests against HSE06 with spin–orbit coupling, r²SCAN's mean masses were 8% off for the electrons of 12 semiconductors and 13% off for the holes of nine, which were mostly too light."}, "notes": ["The distance to the next band is the least at one k-point, among the states within 0.1 eV of the edge.", "Spin–orbit coupling on its heavy atoms can change the masses markedly.", "Coordinates of k are in the reciprocal axes of the conventional cell."], "caution": "The crystal's structure or ground state is in some doubt; see the notes after the results.", "structure": {"cell": {"a": 7.561}, "sites": [["Sr", "8c", 0.25, 0.25, 0.25], ["Au", "4a", 0, 0, 0], ["As", "4b", 0.5, 0.5, 0.5]], "relaxed_in": "r²SCAN+rVV10", "starting_structure": "a calculated one from the Materials Project"}, "values": {"electron_mass_mₑ": 0.16, "electron_density_of_states_mass_mₑ": 1.1, "effective_density_of_conduction_states_at_300_K_per_cm3": 2.8e+19, "conduction_bottom_at": "near k = (0.43, 0, 0)", "distance_to_the_next_conduction_band_eV": 1.25, "hole_mass_mₑ": 0.21, "hole_density_of_states_mass_mₑ": 0.9, "effective_density_of_valence_states_at_300_K_per_cm3": 2.1e+19, "valence_top_at": "L", "distance_to_the_next_valence_band_eV": 1.0}, "ground_state": {"method": "r²SCAN+rVV10", "program": "dft", "energy_above_hull_meV_per_atom": 37, "magnetic_order": "none"}, "notes_on_the_results": {"notes": ["The remaining notes are on the crystal's structure and ground state.", "At its size, the gap in r²SCAN+rVV10 is typically 20 to 40% too narrow, by our tests, and can be under half the real one."]}, "run_times": {"this_property": ["r²SCAN+rVV10 single point with band energies, 6 runs (4 atoms, 6×6×6 k-mesh): from 8 s (bands at 320 k-points) to 12 s (bands at 211 k-points) on 4 vCPUs (AMD EPYC), summing to 58 s.", "BoltzTraP2, band interpolation and Boltzmann transport (4 atoms, 4 bands, 569 irreducible k-points): 24 s on 4 vCPUs (AMD EPYC).", "Together these used 5.5 vCPU-minutes."]}}